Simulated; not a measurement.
{"formula": "Na4Sc3MoO8", "space_group": "R-3m", "property": "effective masses", "method": {"name": "r²SCAN+U without spin–orbit coupling or phonons, as the bare bands' conductivity masses, averaged over each edge's carriers at 300 K", "program": "The DFT code and BoltzTraP2 26.3.1", "known_error": "We have no test on magnets, whose masses depend strongly on the functional and the U."}, "notes": ["A carrier's mass is the harmonic mean over directions.", "The distance to the next band is the least at one k-point, among the states within 0.1 eV of the edge.", "The masses are averaged over magnetic domains.", "The moments are held in their order, which a real crystal may have lost at 300 K. Another order, even of nearly the same energy, can halve or double a heavy mass.", "The calculated cell is nearly 8 copies of a smaller one. That folds the bands, so the next band can be the same one, brought from another wavevector.", "These masses can depend strongly on the U, and with the same U two codes differed by a quarter in one of our tests. Real carriers in such a crystal may hop as small polarons, which are left out.", "The remaining notes are on the crystal's structure and ground state.", "The gap in r²SCAN+U may be too narrow, but a U on Mo or W can also open a gap in a crystal that is really a metal.", "r²SCAN+U can choose the wrong magnetic order, or give one to a crystal that really has none."], "values": {"electron_mass_mₑ": 1.6, "electron_masses_by_direction_mₑ": {"in the ab plane": 1.3, "along c": 2.4}, "electron_density_of_states_mass_mₑ": 1.9, "effective_density_of_conduction_states_at_300_K_per_cm3": 6.5e+19, "distance_to_the_next_conduction_band_of_its_spin_eV": 0.05, "hole_mass_mₑ": 2.8, "hole_masses_by_direction_mₑ": {"in the ab plane": 2.3, "along c": 5.0}, "hole_density_of_states_mass_mₑ": 4.1, "effective_density_of_valence_states_at_300_K_per_cm3": 2.1e+20, "distance_to_the_next_valence_band_of_its_spin_eV": 0.13}, "structure": {"cell": {"a": 6.319, "c": 16.183}, "sites": [["Na", "3a", 0, 0, 0], ["Na", "9e", 0.5, 0, 0], ["Sc", "9d", 0.5, 0, 0.5], ["Mo", "3b", 0, 0, 0.5], ["O", "6c", 0, 0, 0.2349], ["O", "18h", 0.1644, 0.8356, 0.0975]], "relaxed_in": "r²SCAN+U (U = 2.7 eV on Mo)", "starting_structure": "a calculated one from the Alexandria database"}, "ground_state": {"method": "r²SCAN+U", "program": "dft", "energy_above_hull_meV_per_atom": 0, "magnetic_order": "antiferromagnetic"}, "run_times": {"this_property": ["r²SCAN+U single point with band energies, 5 runs (32 atoms, 108 k-points, spin-polarised): from 49 s (bands at 254 k-points) to 3.0 min (bands at 298 k-points) on 16 vCPUs, summing to 10 min.", "BoltzTraP2, band interpolation and Boltzmann transport (32 atoms, 14 bands, 560 irreducible k-points): 11 s on 4 vCPUs (Intel Xeon).", "Together these used 2.7 vCPU-hours."]}}